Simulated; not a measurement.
{"formula": "RbRu2(P2O7)2", "space_group": "P-1", "property": "electric field gradients and quadrupole couplings", "method": {"name": "r²SCAN", "program": "dft", "known_error": "In our tests on 74 crystals, none a known magnet or with a U, 83 quadrupole couplings lay typically 10% from the measured ones, but small ones can be far off, and in four salts with nearly degenerate d orbitals Fe's Mössbauer splittings were mostly 1.6 to 3 times too large."}, "notes": ["The gradients are for atoms at rest. Vzz is the tensor's principal value of largest size. A coupling is the size of eQVzz/h, for the isotope's tabulated quadrupole moment Q (Stone, IAEA, INDC(NDS)-0833, 2021). A site's number counts its element's sites in the structure's order.", "The gradients are those of the magnetic state, whose order, uneven filling of the orbitals or slight distortion can give a site a gradient or an asymmetry that the structure's symmetry forbids. Where it makes a site's atoms differ, the largest is given. An NQR line leaves out the hyperfine field of that order, which would split it.", "The remaining notes are on the crystal's structure and ground state.", "r²SCAN can choose the wrong magnetic order, or give one to a crystal that really has none."], "caution": "Some of these results are doubtful; see the notes after them.", "structure": {"cell": {"a": 4.816, "b": 7.274, "c": 7.887, "alpha": 91.08, "beta": 92.51, "gamma": 105.62}, "sites": [["Rb", "1a", 0, 0, 0], ["Ru", "1b", 0, 0, 0.5], ["Ru", "1e", 0.5, 0.5, 0], ["P", "2i", 0.0281, 0.6189, 0.752], ["P", "2i", 0.3815, 0.7541, 0.311], ["O", "2i", 0.0965, 0.8047, 0.6633], ["O", "2i", 0.1198, 0.3668, 0.0817], ["O", "2i", 0.1879, 0.5471, 0.3618], ["O", "2i", 0.1958, 0.8939, 0.3145], ["O", "2i", 0.3057, 0.5599, 0.7899], ["O", "2i", 0.3665, 0.2035, 0.5607], ["O", "2i", 0.4655, 0.7386, 0.1253]], "relaxed_in": "r²SCAN", "starting_structure": "a guess, made by putting other elements into another crystal's structure, and relaxing or resizing it with learned potentials"}, "values": {"sites": {"Rb": {"Vzz_1e21_V_per_m2": 7.81, "asymmetry": 0.82, "Vzz_axis": "at 85° to its shortest bond (to O)", "isotope": "87Rb", "quadrupole_coupling_size_MHz": 25.2, "highest_NQR_line_MHz": 13.9}, "Ru1": {"Vzz_1e21_V_per_m2": -16.7, "asymmetry": 0.36, "isotope": "101Ru", "quadrupole_coupling_size_MHz": 186, "highest_NQR_line_MHz": 54.5}, "Ru2": {"Vzz_1e21_V_per_m2": -19.0, "asymmetry": 0.65, "isotope": "101Ru", "quadrupole_coupling_size_MHz": 212, "highest_NQR_line_MHz": 59.4}, "P1": {"Vzz_1e21_V_per_m2": 4.4, "asymmetry": 0.58}, "P2": {"Vzz_1e21_V_per_m2": 5.5, "asymmetry": 0.13}, "O1": {"Vzz_1e21_V_per_m2": 11.5, "asymmetry": 0.13, "isotope": "17O", "quadrupole_coupling_size_MHz": 7.14, "highest_NQR_line_MHz": 2.13}, "O2": {"Vzz_1e21_V_per_m2": 10.8, "asymmetry": 0.24, "isotope": "17O", "quadrupole_coupling_size_MHz": 6.67, "highest_NQR_line_MHz": 1.98}, "O3": {"Vzz_1e21_V_per_m2": 13.8, "asymmetry": 0.42, "isotope": "17O", "quadrupole_coupling_size_MHz": 8.57, "highest_NQR_line_MHz": 2.49}, "O4": {"Vzz_1e21_V_per_m2": 10.6, "asymmetry": 0.24, "isotope": "17O", "quadrupole_coupling_size_MHz": 6.56, "highest_NQR_line_MHz": 1.95}, "O5": {"Vzz_1e21_V_per_m2": 10.9, "asymmetry": 0.23, "isotope": "17O", "quadrupole_coupling_size_MHz": 6.77, "highest_NQR_line_MHz": 2.01}, "O6": {"Vzz_1e21_V_per_m2": 10.9, "asymmetry": 0.19, "isotope": "17O", "quadrupole_coupling_size_MHz": 6.73, "highest_NQR_line_MHz": 2.01}, "O7": {"Vzz_1e21_V_per_m2": 10.5, "asymmetry": 0.4, "isotope": "17O", "quadrupole_coupling_size_MHz": 6.5, "highest_NQR_line_MHz": 1.89}}}, "ground_state": {"method": "r²SCAN", "program": "dft", "energy_above_hull_meV_per_atom": 0, "magnetic_order": "antiferromagnetic"}, "notes_on_the_results": {"notes": ["Where the asymmetry is near 1, Vzz's sign and axis say little.", "The remaining notes are on the crystal's structure and ground state.", "Without a U, the gap in r²SCAN of a compound with moments on an open d shell can be several times too narrow.", "The ground state leaves out spin–orbit coupling, which is strong on Ru, and can change or remove the moments, and with them the order and any gap."]}, "run_times": {"this_property": ["r²SCAN single point with electric field gradients (42 atoms, 192 k-points, spin-polarised): 6.1 min on 16 vCPUs (Intel Xeon)."]}}